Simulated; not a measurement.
{"material": "amorphous Si₀.₉Sc₀.₁O₁.₉₅ on Si", "family": "amorphous insulators on silicon, germanium and other cubic channels", "design": {"channel": "Si", "host": "Si", "guest": "Sc", "share": 0.1, "nitrogen": 0}, "what": "one periodic stack of amorphous Si₀.₉Sc₀.₁O₁.₉₅ and Si(001), with two interfaces", "formula": "Sc4O100Si127", "method": "A stack is periodic, with two abrupt interfaces on Si(001), and has no native oxide, interlayer, hydrogen or fixed charge. The insulator has just enough extra anions to take the electrons of the faces' cut bonds. The insulator was melted and quenched between the faces by the learned potential PET-MAD, with every mass set to 25 u, under restraints that keep the channel whole, its back bonds free of anions, the anions apart and the film unpolarised. Then r²SCAN relaxed it for up to about eight steps at one k-point, with the channel's inner planes held, and lined up the two sides by the potentials at their atoms. The insulator's edges are medians over 6 cells of the glass alone, which PET-MAD quenched and r²SCAN relaxed. They are from PBE0 with 1/ε∞ of exact exchange, in one snapshot of PET-MAD's zero-point and 300 K vibrations. The channel's edges are HSE06's at r²SCAN's lattice, with the valence edge raised as spin–orbit coupling raises r²SCAN's. The code is our DFT code, but for the channel's lattice and spin–orbit shift and the glass's ε∞, which are VASP's.", "check_against_measurements": {"summary": "This method failed its check, against internal photoemission from one group on 12 channels and photoemission from seven groups on silicon. Between channels, a change in the insulator's conduction edge over the channel's valence edge was 0.68 eV off (root mean square), where 0.5 was allowed and predicting no change gives 0.70. A change of insulator was 0.69 eV off for electrons, against 0.64, and 0.87 for holes, against 0.92. Without silica, both were about twice as far off as predicting no change. Against internal photoemission, the conduction edges of insulators other than silica lay 0.5 eV too low on silicon, on average, and 0.5 eV too high on germanium. Barriers for holes were 0.7 eV too high on average, and Al₂O₃'s and HfO₂'s on silicon 0.9 to 2.3 eV too high. Nine of the alloy channels weren't compared, SiGe among them. The channel's gap, which the barrier for electrons subtracts, is unchecked, as are the density, the permittivity and the bonds.", "properties": {}}, "caveats": ["The potential feels no long-range field, and it sets where the ions near the interface end up, and so the interface's dipole. Melting eight pairs again in r²SCAN moved their mean barriers by up to 0.7 eV, and the standard errors leave that out.", "A stack has a gap if r²SCAN gives it over 0.3 eV at its one k-point. The others are averaged in, and the mean is unsound if they are the majority.", "By our own rule, a cell is partly crystallised if its cations' strongest Bragg peak is over half a perfect crystal's. Glassy ones have 0.15 to 0.4 of it, and some lie between.", "The hybrid's gaps of these glasses can miss those of real films by about 2 eV either way. Silica's is 9.9 eV against a measured 8.9 (Afanas'ev and Stesmans, 2000)."], "against_photoemission": "This very pair wasn't compared. In the check's SiO₂ on Si, the insulator's conduction edge over the channel's valence edge is 0.11 eV below the median of 3 series of measurements (whose values span 0.2 eV), and the barrier for holes is 1.13 eV above the median of 5 series of measurements (whose values span 0.5 eV). This design may miss by another amount.", "this_stack": {"electron_barrier_ev": 2.421, "hole_barrier_ev": 5.589, "r2scan_gap_at_one_k_point_ev": 0.262}, "mean_of_all_stacks": {"electron_barrier_ev": 2.849, "hole_barrier_ev": 5.161, "percent_with_a_gap": 90.0}, "partly_crystallised": false, "strongest_bragg_peak_of_the_cations": 0.201, "mean_atom_of_the_channel_faces": {"bonds_to_insulator_anions": 2.0, "bonds_to_insulator_cations": 0.0, "bonds_along_the_face": 0.0, "share_with_under_four_bonds": 0.062}, "largest_force_left_ev_angstrom": 0.094, "quench_ps": 13.8, "structure_from_learned_potential": {"lattice_angstrom": [[10.88, 0.0, 0.0], [0.0, 10.88, 0.0], [0.0, 0.0, 32.128]], "sites_fractional": [["Si", 0.9772, 0.9728, 0.4203], ["Si", 0.262, 0.2847, 0.4214], ["Si", 0.9985, 0.5035, 0.4103], ["Si", 0.2069, 0.6989, 0.4204], ["Si", 0.5098, 0.0174, 0.4187], ["Si", 0.8154, 0.283, 0.4255], ["Si", 0.4896, 0.4721, 0.4289], ["Si", 0.7508, 0.7857, 0.4271], ["Si", 0.1305, 0.3783, 0.3736], ["Si", 0.3652, 0.1302, 0.3825], ["Si", 0.1202, 0.8617, 0.3807], ["Si", 0.3791, 0.6164, 0.3846], ["Si", 0.637, 0.3683, 0.3872], ["Si", 0.8853, 0.1279, 0.3801], ["Si", 0.622, 0.8803, 0.3787], ["Si", 0.8562, 0.6355, 0.3816], ["Si", 0.0034, 0.2487, 0.3361], ["Si", 0.2467, 0.9958, 0.3402], ["Si", 0.9922, 0.7469, 0.3377], ["Si", 0.2586, 0.5052, 0.3364], ["Si", 0.5054, 0.2497, 0.3412], ["Si", 0.7523, 0.0063, 0.3383], ["Si", 0.4955, 0.7477, 0.3399], ["Si", 0.7441, 0.4985, 0.34], ["Si", 0.125, 0.125, 0.2963], ["Si", 0.375, 0.375, 0.2963], ["Si", 0.125, 0.625, 0.2963], ["Si", 0.375, 0.875, 0.2963], ["Si", 0.625, 0.125, 0.2963], ["Si", 0.875, 0.375, 0.2963], ["Si", 0.625, 0.625, 0.2963], ["Si", 0.875, 0.875, 0.2963], ["Si", 0.0, 0.0, 0.254], ["Si", 0.25, 0.25, 0.254], ["Si", 0.0, 0.5, 0.254], ["Si", 0.25, 0.75, 0.254], ["Si", 0.5, 0.0, 0.254], ["Si", 0.75, 0.25, 0.254], ["Si", 0.5, 0.5, 0.254], ["Si", 0.75, 0.75, 0.254], ["Si", 0.125, 0.375, 0.2116], ["Si", 0.375, 0.125, 0.2116], ["Si", 0.125, 0.875, 0.2116], ["Si", 0.375, 0.625, 0.2116], ["Si", 0.625, 0.375, 0.2116], ["Si", 0.875, 0.125, 0.2116], ["Si", 0.625, 0.875, 0.2116], ["Si", 0.875, 0.625, 0.2116], ["Si", 0.0, 0.25, 0.1693], ["Si", 0.25, 0.0, 0.1693], ["Si", 0.0, 0.75, 0.1693], ["Si", 0.25, 0.5, 0.1693], ["Si", 0.5, 0.25, 0.1693], ["Si", 0.75, 0.0, 0.1693], ["Si", 0.5, 0.75, 0.1693], ["Si", 0.75, 0.5, 0.1693], ["Si", 0.125, 0.125, 0.127], ["Si", 0.375, 0.375, 0.127], ["Si", 0.125, 0.625, 0.127], ["Si", 0.375, 0.875, 0.127], ["Si", 0.625, 0.125, 0.127], ["Si", 0.875, 0.375, 0.127], ["Si", 0.625, 0.625, 0.127], ["Si", 0.875, 0.875, 0.127], ["Si", 0.0003, 0.0041, 0.0811], ["Si", 0.2514, 0.2521, 0.0864], ["Si", 0.9951, 0.5011, 0.087], ["Si", 0.2556, 0.7517, 0.0836], ["Si", 0.501, 0.9993, 0.0853], ["Si", 0.7537, 0.2546, 0.0805], ["Si", 0.5044, 0.4972, 0.0826], ["Si", 0.7473, 0.7547, 0.0837], ["Si", 0.1245, 0.3792, 0.0468], ["Si", 0.3841, 0.1331, 0.0457], ["Si", 0.1409, 0.885, 0.0402], ["Si", 0.382, 0.6254, 0.0407], ["Si", 0.6386, 0.3893, 0.0357], ["Si", 0.8799, 0.1335, 0.0342], ["Si", 0.623, 0.8848, 0.0393], ["Si", 0.8698, 0.6196, 0.0453], ["Si", 0.0385, 0.2479, 0.9966], ["Si", 0.2486, 0.0408, 0.9981], ["Si", 0.0242, 0.7283, 0.011], ["Si", 0.2254, 0.5214, 0.0049], ["Si", 0.5265, 0.2322, 0.0015], ["Si", 0.73, 0.0243, 0.9936], ["Si", 0.5163, 0.7402, 0.9975], ["Si", 0.7167, 0.5424, 0.982], ["O", 0.5249, 0.9817, 0.8133], ["Si", 0.4919, 0.4334, 0.6013], ["Si", 0.0022, 0.678, 0.8103], ["Si", 0.2461, 0.8121, 0.5086], ["O", 0.6419, 0.2989, 0.9011], ["O", 0.081, 0.2456, 0.6881], ["O", 0.8083, 0.7568, 0.9075], ["Si", 0.9987, 0.6149, 0.7127], ["Si", 0.8001, 0.2567, 0.5183], ["O", 0.9716, 0.8233, 0.811], ["O", 0.1642, 0.9285, 0.7556], ["O", 0.8171, 0.1162, 0.6847], ["O", 0.8125, 0.2116, 0.4697], ["O", 0.0613, 0.3142, 0.609], ["Si", 0.6018, 0.4425, 0.9007], ["Si", 0.8641, 0.7669, 0.6513], ["Si", 0.5317, 0.2718, 0.7332], ["O", 0.6718, 0.9053, 0.8709], ["O", 0.7661, 0.9736, 0.9463], ["Sc", 0.3982, 0.7022, 0.5858], ["O", 0.1745, 0.9006, 0.675], ["O", 0.9262, 0.0015, 0.5381], ["Si", 0.7512, 0.5688, 0.8254], ["O", 0.2272, 0.7235, 0.6203], ["O", 0.0328, 0.0244, 0.4632], ["O", 0.2145, 0.1566, 0.7804], ["O", 0.8659, 0.8794, 0.4336], ["O", 0.5831, 0.8952, 0.6948], ["Si", 0.2653, 0.2931, 0.7772], ["Si", 0.1712, 0.0234, 0.7941], ["O", 0.6265, 0.1301, 0.9844], ["Si", 0.9082, 0.6813, 0.9347], ["O", 0.4772, 0.7883, 0.6325], ["Si", 0.4056, 0.9047, 0.8323], ["O", 0.504, 0.6722, 0.8764], ["Si", 0.4263, 0.4098, 0.8365], ["Si", 0.3679, 0.1708, 0.9289], ["O", 0.5789, 0.6324, 0.6891], ["O", 0.8867, 0.6182, 0.8347], ["O", 0.26, 0.7512, 0.4629], ["O", 0.458, 0.1405, 0.8889], ["O", 0.2468, 0.17, 0.632], ["O", 0.2929, 0.3624, 0.8208], ["O", 0.9487, 0.7375, 0.612], ["Si", 0.038, 0.3395, 0.7231], ["O", 0.4226, 0.7737, 0.808], ["O", 0.0481, 0.322, 0.9511], ["Si", 0.6262, 0.4936, 0.5177], ["O", 0.1677, 0.3371, 0.5352], ["O", 0.7311, 0.1375, 0.54], ["O", 0.3928, 0.5367, 0.61], ["O", 0.7188, 0.3789, 0.5136], ["O", 0.6528, 0.6744, 0.8109], ["Si", 0.2176, 0.221, 0.5091], ["Sc", 0.77, 0.1222, 0.7397], ["O", 0.7938, 0.018, 0.6071], ["O", 0.8802, 0.6777, 0.6921], ["Si", 0.4046, 0.7481, 0.9048], ["O", 0.2583, 0.4477, 0.9619], ["O", 0.398, 0.2791, 0.7536], ["Sc", 0.0888, 0.6794, 0.5783], ["O", 0.6906, 0.5015, 0.8648], ["O", 0.1773, 0.2429, 0.46], ["O", 0.5731, 0.1229, 0.7251], ["Si", 0.1492, 0.6096, 0.8841], ["O", 0.3714, 0.9963, 0.7227], ["O", 0.9281, 0.2946, 0.5403], ["O", 0.5306, 0.4528, 0.5528], ["O", 0.1157, 0.6533, 0.6862], ["O", 0.4583, 0.532, 0.8095], ["O", 0.1433, 0.1027, 0.5278], ["Si", 0.1046, 0.2047, 0.6392], ["O", 0.9098, 0.4, 0.4335], ["O", 0.1327, 0.1326, 0.9895], ["O", 0.4459, 0.2945, 0.6097], ["O", 0.1555, 0.4617, 0.8898], ["O", 0.5274, 0.3796, 0.6993], ["O", 0.3224, 0.0452, 0.9523], ["Si", 0.3916, 0.1579, 0.6178], ["O", 0.1015, 0.8567, 0.5181], ["O", 0.788, 0.9882, 0.8], ["O", 0.6754, 0.7711, 0.4699], ["O", 0.331, 0.9297, 0.5071], ["Si", 0.4967, 0.0164, 0.6966], ["O", 0.2514, 0.25, 0.912], ["O", 0.7782, 0.478, 0.7862], ["Si", 0.2114, 0.7527, 0.6685], ["O", 0.0272, 0.6548, 0.9071], ["O", 0.3123, 0.7636, 0.7078], ["O", 0.404, 0.8817, 0.8819], ["Si", 0.5094, 0.6642, 0.8258], ["O", 0.4682, 0.097, 0.6567], ["Si", 0.258, 0.9024, 0.7174], ["Si", 0.9241, 0.9539, 0.8258], ["Si", 0.7872, 0.9019, 0.9036], ["Si", 0.882, 0.0337, 0.6476], ["O", 0.2716, 0.6809, 0.9001], ["Si", 0.7798, 0.3925, 0.7466], ["Si", 0.0447, 0.3696, 0.562], ["O", 0.4553, 0.4396, 0.8852], ["O", 0.4438, 0.2604, 0.9599], ["Si", 0.662, 0.9967, 0.8321], ["O", 0.3622, 0.2023, 0.5078], ["O", 0.9885, 0.4678, 0.7064], ["O", 0.3734, 0.3775, 0.4351], ["O", 0.6161, 0.4599, 0.6305], ["O", 0.5207, 0.296, 0.828], ["O", 0.8418, 0.5584, 0.9522], ["O", 0.9518, 0.78, 0.9694], ["Si", 0.6492, 0.7605, 0.5211], ["O", 0.4493, 0.7652, 0.952], ["O", 0.1276, 0.6432, 0.8347], ["Si", 0.0513, 0.9973, 0.5124], ["O", 0.2755, 0.9705, 0.8246], ["O", 0.4178, 0.068, 0.5803], ["O", 0.6717, 0.2872, 0.7558], ["O", 0.0103, 0.6394, 0.7621], ["O", 0.7182, 0.7652, 0.6411], ["O", 0.1251, 0.6281, 0.9922], ["O", 0.8978, 0.9026, 0.6699], ["O", 0.5511, 0.0403, 0.4644], ["Si", 0.5706, 0.2161, 0.8678], ["Si", 0.176, 0.3691, 0.929], ["O", 0.7173, 0.8841, 0.5408], ["O", 0.2539, 0.7054, 0.5429], ["O", 0.0113, 0.0905, 0.6326], ["O", 0.1527, 0.3648, 0.7542], ["O", 0.6505, 0.6753, 0.9894], ["O", 0.5117, 0.7592, 0.5373], ["O", 0.7454, 0.4575, 0.7036], ["O", 0.8992, 0.2925, 0.7451], ["O", 0.5528, 0.511, 0.4728], ["Sc", 0.4499, 0.0524, 0.5215], ["Si", 0.5853, 0.7676, 0.6643], ["O", 0.6168, 0.4938, 0.9462], ["Si", 0.7896, 0.0061, 0.5568], ["O", 0.1002, 0.5958, 0.433], ["O", 0.8962, 0.9654, 0.8749], ["O", 0.6782, 0.1357, 0.8467], ["Si", 0.6153, 0.4903, 0.6796], ["O", 0.0317, 0.0474, 0.8118], ["O", 0.0336, 0.5156, 0.5642], ["O", 0.7026, 0.6191, 0.5283]]}, "structure_after_r2scan": {"lattice_angstrom": [[10.88, 0.0, 0.0], [0.0, 10.88, 0.0], [0.0, 0.0, 32.128]], "sites_fractional": [["Si", 0.9742, 0.9676, 0.4211], ["Si", 0.2572, 0.2803, 0.4221], ["Si", 0.9946, 0.5026, 0.4119], ["Si", 0.199, 0.6983, 0.4205], ["Si", 0.5028, 0.0141, 0.4192], ["Si", 0.8068, 0.2886, 0.4262], ["Si", 0.4802, 0.4686, 0.4293], ["Si", 0.7481, 0.7845, 0.4258], ["Si", 0.1264, 0.3779, 0.3749], ["Si", 0.3618, 0.1297, 0.3824], ["Si", 0.1153, 0.8599, 0.3801], ["Si", 0.3739, 0.6163, 0.386], ["Si", 0.6316, 0.3707, 0.3874], ["Si", 0.8832, 0.1291, 0.383], ["Si", 0.6201, 0.8815, 0.3787], ["Si", 0.8542, 0.6338, 0.382], ["Si", 0.0016, 0.2469, 0.3369], ["Si", 0.2447, 0.9937, 0.3399], ["Si", 0.9891, 0.7443, 0.3374], ["Si", 0.2562, 0.5032, 0.337], ["Si", 0.5034, 0.2488, 0.341], ["Si", 0.7528, 0.0074, 0.3388], ["Si", 0.4936, 0.7462, 0.3402], ["Si", 0.7428, 0.4981, 0.3398], ["Si", 0.125, 0.125, 0.2963], ["Si", 0.375, 0.375, 0.2963], ["Si", 0.125, 0.625, 0.2963], ["Si", 0.375, 0.875, 0.2963], ["Si", 0.625, 0.125, 0.2963], ["Si", 0.875, 0.375, 0.2963], ["Si", 0.625, 0.625, 0.2963], ["Si", 0.875, 0.875, 0.2963], ["Si", 0.0, 0.0, 0.254], ["Si", 0.25, 0.25, 0.254], ["Si", 0.0, 0.5, 0.254], ["Si", 0.25, 0.75, 0.254], ["Si", 0.5, 0.0, 0.254], ["Si", 0.75, 0.25, 0.254], ["Si", 0.5, 0.5, 0.254], ["Si", 0.75, 0.75, 0.254], ["Si", 0.125, 0.375, 0.2116], ["Si", 0.375, 0.125, 0.2116], ["Si", 0.125, 0.875, 0.2116], ["Si", 0.375, 0.625, 0.2116], ["Si", 0.625, 0.375, 0.2116], ["Si", 0.875, 0.125, 0.2116], ["Si", 0.625, 0.875, 0.2116], ["Si", 0.875, 0.625, 0.2116], ["Si", 0.0, 0.25, 0.1693], ["Si", 0.25, 0.0, 0.1693], ["Si", 0.0, 0.75, 0.1693], ["Si", 0.25, 0.5, 0.1693], ["Si", 0.5, 0.25, 0.1693], ["Si", 0.75, 0.0, 0.1693], ["Si", 0.5, 0.75, 0.1693], ["Si", 0.75, 0.5, 0.1693], ["Si", 0.125, 0.125, 0.127], ["Si", 0.375, 0.375, 0.127], ["Si", 0.125, 0.625, 0.127], ["Si", 0.375, 0.875, 0.127], ["Si", 0.625, 0.125, 0.127], ["Si", 0.875, 0.375, 0.127], ["Si", 0.625, 0.625, 0.127], ["Si", 0.875, 0.875, 0.127], ["Si", 0.0013, 0.0021, 0.0817], ["Si", 0.2515, 0.2508, 0.0871], ["Si", 0.9937, 0.5017, 0.0875], ["Si", 0.2553, 0.7501, 0.0841], ["Si", 0.5026, 0.9967, 0.086], ["Si", 0.7528, 0.2523, 0.0809], ["Si", 0.5049, 0.495, 0.0831], ["Si", 0.7486, 0.7519, 0.0841], ["Si", 0.1216, 0.3761, 0.0486], ["Si", 0.3808, 0.1271, 0.0473], ["Si", 0.1374, 0.8792, 0.0406], ["Si", 0.3788, 0.6203, 0.0415], ["Si", 0.6328, 0.3816, 0.0358], ["Si", 0.877, 0.1276, 0.0351], ["Si", 0.6214, 0.8779, 0.04], ["Si", 0.8655, 0.6149, 0.0446], ["Si", 0.0361, 0.2422, 0.9998], ["Si", 0.2457, 0.0341, 0.001], ["Si", 0.0207, 0.7233, 0.0115], ["Si", 0.2216, 0.5157, 0.0064], ["Si", 0.5211, 0.2234, 0.0032], ["Si", 0.7257, 0.0173, 0.9954], ["Si", 0.5141, 0.7324, 0.9987], ["Si", 0.7171, 0.5318, 0.9854], ["O", 0.5115, 0.9645, 0.8144], ["Si", 0.469, 0.43, 0.6027], ["Si", 0.0002, 0.6633, 0.8118], ["Si", 0.2315, 0.8068, 0.51], ["O", 0.635, 0.2824, 0.9014], ["O", 0.069, 0.2435, 0.6861], ["O", 0.8021, 0.7473, 0.9082], ["Si", 0.9979, 0.6075, 0.7143], ["Si", 0.7745, 0.2603, 0.5211], ["O", 0.9587, 0.8053, 0.8146], ["O", 0.1479, 0.9304, 0.7518], ["O", 0.7958, 0.1181, 0.6814], ["O", 0.7843, 0.2278, 0.4719], ["O", 0.0465, 0.3136, 0.6079], ["Si", 0.5999, 0.4274, 0.9023], ["Si", 0.8585, 0.7657, 0.6546], ["Si", 0.5154, 0.2606, 0.7323], ["O", 0.659, 0.8953, 0.8736], ["O", 0.7601, 0.9638, 0.9481], ["Sc", 0.3886, 0.6746, 0.5816], ["O", 0.1487, 0.8835, 0.6727], ["O", 0.908, 0.996, 0.5363], ["Si", 0.748, 0.5509, 0.8259], ["O", 0.2177, 0.7153, 0.6175], ["O", 0.0361, 0.0092, 0.4647], ["O", 0.214, 0.143, 0.7902], ["O", 0.8624, 0.8767, 0.4363], ["O", 0.5595, 0.8882, 0.6897], ["Si", 0.2544, 0.2798, 0.7798], ["Si", 0.1597, 0.0081, 0.7943], ["O", 0.6213, 0.1218, 0.986], ["Si", 0.9022, 0.673, 0.9358], ["O", 0.4761, 0.7651, 0.6257], ["Si", 0.3934, 0.8836, 0.8323], ["O", 0.5004, 0.6598, 0.8786], ["Si", 0.4212, 0.3978, 0.8377], ["Si", 0.3616, 0.16, 0.9308], ["O", 0.5638, 0.6245, 0.6886], ["O", 0.8879, 0.5903, 0.8336], ["O", 0.244, 0.7623, 0.4627], ["O", 0.4494, 0.1263, 0.8908], ["O", 0.2328, 0.1659, 0.6297], ["O", 0.2856, 0.3608, 0.8207], ["O", 0.9467, 0.7389, 0.6161], ["Si", 0.0235, 0.3274, 0.7234], ["O", 0.4191, 0.7528, 0.8092], ["O", 0.0434, 0.3152, 0.9541], ["Si", 0.6037, 0.4986, 0.5204], ["O", 0.1449, 0.337, 0.5334], ["O", 0.714, 0.1345, 0.5413], ["O", 0.367, 0.5226, 0.6181], ["O", 0.6795, 0.3727, 0.5258], ["O", 0.6535, 0.6628, 0.8141], ["Si", 0.2012, 0.2167, 0.5107], ["Sc", 0.7533, 0.1104, 0.7366], ["O", 0.7797, 0.0079, 0.606], ["O", 0.8822, 0.6803, 0.696], ["Si", 0.3991, 0.7351, 0.9065], ["O", 0.2546, 0.4395, 0.9637], ["O", 0.3827, 0.2656, 0.7535], ["Sc", 0.0746, 0.6822, 0.5761], ["O", 0.6888, 0.4835, 0.8654], ["O", 0.1741, 0.2316, 0.4606], ["O", 0.5563, 0.11, 0.7254], ["Si", 0.1435, 0.5984, 0.8861], ["O", 0.3491, 0.9941, 0.7169], ["O", 0.9036, 0.3003, 0.5421], ["O", 0.4973, 0.4905, 0.5562], ["O", 0.1139, 0.6311, 0.6852], ["O", 0.4634, 0.5168, 0.811], ["O", 0.1224, 0.1024, 0.531], ["Si", 0.0904, 0.2024, 0.6369], ["O", 0.9061, 0.4009, 0.4366], ["O", 0.1328, 0.1295, 0.9926], ["O", 0.4329, 0.2869, 0.6031], ["O", 0.1474, 0.4507, 0.892], ["O", 0.5096, 0.3737, 0.7003], ["O", 0.3168, 0.0349, 0.9547], ["Si", 0.3785, 0.1531, 0.6158], ["O", 0.0877, 0.8494, 0.5245], ["O", 0.7746, 0.9681, 0.8011], ["O", 0.67, 0.7659, 0.4684], ["O", 0.3087, 0.9284, 0.5131], ["Si", 0.479, 0.0126, 0.6934], ["O", 0.2456, 0.2407, 0.9143], ["O", 0.7638, 0.4638, 0.785], ["Si", 0.1984, 0.7389, 0.6657], ["O", 0.0213, 0.6472, 0.9079], ["O", 0.3002, 0.761, 0.7043], ["O", 0.3911, 0.8661, 0.8821], ["Si", 0.5096, 0.6493, 0.8282], ["O", 0.4556, 0.1111, 0.6576], ["Si", 0.2381, 0.897, 0.7133], ["Si", 0.9109, 0.9383, 0.8267], ["Si", 0.7777, 0.8921, 0.9051], ["Si", 0.8653, 0.0316, 0.6462], ["O", 0.2673, 0.6651, 0.903], ["Si", 0.7664, 0.3816, 0.7446], ["Si", 0.0254, 0.3711, 0.5613], ["O", 0.4527, 0.4266, 0.8863], ["O", 0.4381, 0.2503, 0.9614], ["Si", 0.6491, 0.9799, 0.833], ["O", 0.3452, 0.1979, 0.5156], ["O", 0.9726, 0.4607, 0.7119], ["O", 0.3669, 0.3723, 0.4385], ["O", 0.5973, 0.4484, 0.6304], ["O", 0.5076, 0.2787, 0.8288], ["O", 0.8393, 0.5498, 0.9536], ["O", 0.947, 0.7732, 0.9699], ["Si", 0.634, 0.7585, 0.5184], ["O", 0.4445, 0.757, 0.9534], ["O", 0.1255, 0.6326, 0.8367], ["Si", 0.0395, 0.9907, 0.5144], ["O", 0.2586, 0.9354, 0.8221], ["O", 0.4117, 0.0499, 0.5835], ["O", 0.6576, 0.2755, 0.7535], ["O", 0.0195, 0.635, 0.7631], ["O", 0.7137, 0.7534, 0.6443], ["O", 0.1218, 0.6221, 0.9931], ["O", 0.8795, 0.9057, 0.6723], ["O", 0.5319, 0.0316, 0.4666], ["Si", 0.5608, 0.2007, 0.8685], ["Si", 0.1711, 0.3601, 0.9314], ["O", 0.6973, 0.8816, 0.5403], ["O", 0.2416, 0.6901, 0.5406], ["O", 0.9956, 0.0881, 0.6319], ["O", 0.1352, 0.3392, 0.7565], ["O", 0.6444, 0.664, 0.9896], ["O", 0.4943, 0.7548, 0.5326], ["O", 0.7299, 0.4486, 0.7021], ["O", 0.8834, 0.2779, 0.7433], ["O", 0.54, 0.5069, 0.4744], ["Sc", 0.4353, 0.045, 0.5233], ["Si", 0.5738, 0.7559, 0.6615], ["O", 0.6195, 0.4788, 0.9474], ["Si", 0.7725, 0.0017, 0.5555], ["O", 0.0952, 0.5947, 0.4356], ["O", 0.8847, 0.9562, 0.8757], ["O", 0.6657, 0.1202, 0.846], ["Si", 0.598, 0.4817, 0.6792], ["O", 0.0194, 0.0294, 0.8115], ["O", 0.0158, 0.5175, 0.5646], ["O", 0.6889, 0.6193, 0.5291]]}, "definitions": "The barrier for holes is the channel's valence edge less the insulator's, and that for electrons is the insulator's conduction edge less the channel's. By our own rule, the glass's valence edge passes over one filled level for every 20 anions, which in oxides usually puts it 0.2 to 0.7 eV under the highest, and with nitrogen can put it further. Its conduction edge passes over up to as many empty levels that are spread over fewer than ten atoms.", "run_times": ["r²SCAN and HSE06 on the channel's crystal in our DFT code (8 atoms): 26 s on 16 vCPUs (Intel Xeon).", "melt, quench and vibrations of the glass with PET-MAD, 6 runs (115 atoms): 929 to 3,135 s each on 4 vCPUs (AMD EPYC, Intel Xeon).", "r²SCAN relaxation of the glass in our DFT code, 6 runs (115 atoms): 183 to 496 s each on 16 vCPUs (AMD EPYC, Intel Xeon).", "levels of the glass in our DFT code, once with HSE06 and twice with dielectric-dependent PBE0, 6 runs (115 atoms): 244 to 432 s each on 16 vCPUs (AMD EPYC, Intel Xeon).", "melt and quench of the insulator on the channel with PET-MAD, 10 runs (231 atoms): 555 to 1,466 s each on 16 vCPUs (AMD EPYC, Intel Xeon).", "r²SCAN relaxation of the stack in our DFT code, 10 runs (231 atoms): 99 to 175 s each on 16 vCPUs (AMD EPYC, Intel Xeon)."]}